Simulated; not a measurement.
{"title": "A matched pair for the selective deposition of Mo: MoOCl₄, with pyridine as the inhibitor, on TiN(100) and on Al₂O₃", "precursor": "MoOCl₄ [tetrachlorooxomolybdenum]", "inhibitor": "pyridine", "co-reactant": "H₂ [hydrogen]", "series": ["Selective deposition: each precursor, after pyridine, on two surfaces. The first is bare TiN(100), and the second is amorphous Al₂O₃ with 7.2 OH per nm²", "Selective deposition: MoOCl₄ [tetrachlorooxomolybdenum], after each inhibitor, on two surfaces. The first is bare TiN(100), and the second is amorphous Al₂O₃ with 7.2 OH per nm²"], "method": "Plane-wave PAW DFT, on periodic slabs. Learned potentials quenched any glass and proposed the poses and paths, and r²SCAN+rVV10 refined the lowest, so it gives the structures, bond lengths and charges. The other functionals' energies are single points on those structures, with hybrids only where the slab has a gap. A lower pose or path may exist, and only a few sorts of first reaction were searched. On a layer those were up to three sorts at what is left of the surface, and one attack on the inhibitor.", "known_errors": "Such calculations failed our test of whether they predict a measured selectivity. A kinetic rule, which we fixed beforehand, turned their energies into a call of growth on one surface, on the other, or with no selectivity. It was right for 22 of 50 published cases (44%), where always saying “no selectivity” is right for 25. Of the 25 selective cases it got 6 and had 3 backwards, and it called 9 of the other 25 selective. Where all the functionals agreed it was right for 19 of 38. On 24 further cases it got 11, as does that same guess. This tests the slabs, the energies and that rule together, and says nothing of any one energy's accuracy. The simpler comparisons of rates that are given here weren't tested themselves, and neither they nor the methods' agreement should be read as a forecast of whether or where a film grows. Each surface is one small, ideal patch, which is taken to stay as it is. A rate is that of the most reactive site that was found, however scarce, so a face with few such sites can seem as reactive as one with many. Steps, grain boundaries, dirt, later reactions, the precursor's decomposition in the gas and the growth of nuclei are left out, so a ratio of first steps' rates isn't a film's selectivity. This method's transition states missed our check against measurements: r²SCAN+rVV10 put 18 of 19, mostly of small molecules on silicon and metals, lower against the gas than experiments do, and was off by 0.38 eV on average (76% of their mean size, or 3.7 decades in a rate at 250 °C), and rev-vdW-DF2 by 0.30 eV (59%). A second check judged r²SCAN+rVV10's mean errors by pass marks that we fixed beforehand. Its measurements are mostly of small molecules, and its desorptions mostly of weakly bound ones, near 200 K. The 55 free-energy barriers to desorption from metals were 22% off, mostly too high, which passes, but is no better than guessing one value for all (rev-vdW-DF2 was 30% off, mostly too low, and misses). Without Au and Ag r²SCAN+rVV10's error is 32%, which would miss. The 31 on bare oxides and graphite were 18% off, which passes (rev-vdW-DF2 was 29% off, and misses). The 20 prefactors of desorption were 1.5 decades off, mostly too high, which only just passes, but is no better than guessing one value for all. The 16 free-energy barriers to a first reaction on metals were 26% off, mostly too low, which misses (rev-vdW-DF2 was 26% off, mostly too low, and misses). The 14 free-energy barriers to a layer's decomposition on metals were 51% off, mostly too high, which misses, and is no better than guessing one value for all (rev-vdW-DF2 was 50% off, and misses). The worst was four times too high, in a perfect layer that left its fragments no free site, and 3 more layers gave no value. The 10 chances that a precursor reacts at a collision were 4.2 decades off, too high in 8, which misses, and is no better than guessing one value for all (rev-vdW-DF2 was 4.0 decades off, too high in 8, and misses). About half of those references are our estimates from the dose that saturates a face, whereas the calculation is for its best site. The 12 chances that H₂ or CH₄ reacts at a collision with a metal were 1.6 decades off, too high in 12, which passes (rev-vdW-DF2 was 1.0 decades off, too high in 10, and passes). The 43 full layers' densities were 27% off, which misses. On metals the outcome was right for 42 of 43 molecules that react on heating, and 18 of 27 that leave whole, which misses. Another 5 of its slowest cases hadn't ended. No rate was checked for a precursor of Mo, Ru or Hf, on a native oxide, or for any precursor on a layer. The Al₂O₃ slab isn't in its lowest form. The values here count from the slab as it was prepared, unless they say otherwise.", "definitions": "Energies are electronic ones, in eV, with no zero-point term. A binding energy, a top and a reaction energy count from the surface and the molecule apart, and are negative where they lie lower. A reaction's top is its highest saddle, or what stands in for one, and its products may lie higher still. Its barrier is that top above the whole molecule's bound state, as it's given. No barrier was searched between that state and the gas or a path's start, so the desorption barrier is taken as the binding's size. A reaction's values are those of the site where its path was followed, and its product may lie lower at another. A table of the fastest reaction's rates takes each method's own fastest at each temperature. But on a layer each reaction's way in from the gas was followed too, and gives the top where it's the harder step. A layer's loss counts from the intact layer, with any co-reactant apart. It's that of one of the better-held molecules, so a weaker one may go sooner, and the last ones later. A method that has no value for it is given r²SCAN+rVV10's in the fates. Those and the uptakes are a freshly dosed layer's, before any co-reactant. A star marks what is bound to the surface, and ·H a molecule or ligand that has taken up a hydrogen.", "rates": {"about": "Rates are by transition-state theory, from each named method's energies on r²SCAN+rVV10's structures, with a value for each temperature. The spread is the range of the methods' logarithms. rev-vdW-DF2 and optB88-vdW are close kin, so their agreement shows little. Gases are ideal, with their translation, rigid rotation, symmetry number and spin. Calculated vibrations are r²SCAN+rVV10's harmonic ones, of the whole molecule and of the surface's light atoms that it engages. A small imaginary one counts as real, and any under 50 cm⁻¹ is raised to that. Vibrations from the clean face are r²SCAN+rVV10's harmonic ones for the same sort of state without the inhibitor, so they leave out any entropy that crowding takes. Estimated vibrations come from a rule of ours, which turns a gas's rigid motions into soft vibrations and is fitted to calculated ones, so their prefactors are only typical ones. On 919 calculated states, most of them outside that fit, it misses the free energy's thermal part by 12% on average (about 13-fold in a rate at 280 °C), and by far more with bulky ligands, so it's shifted to match a like calculated state where there is one. Every site is taken to cover 0.2 nm², to match the calculated one, to ignore its neighbours and to trap each molecule that strikes it while it's empty. Desorption follows from that by detailed balance. “At once” marks a constant over kT/h, about 10¹³ s⁻¹, where this theory fails and no spread is given. A reaction's rate is how fast an unreacted site is converted for good, if that were its only reaction. A product can fall back until its by-product leaves, or until a further step uses it up, which is assumed to take a second. Only the time that a site spends unreacted is counted, so a rate can exceed that step's. A layer's group that leaves as a molecule counts as lost only once it's in the gas. An H atom that splits off an arriving molecule on a metal is assumed not to return. The rate includes the wait for a molecule, so it can't exceed the collisions, and methods that all reach that limit may still differ on the barrier. Tunnelling, other conformers and a weakly bound molecule's free gliding are left out, so the spread isn't the whole error. These are single steps on an ideal face, and not rates of growth.", "celsius": [250, 400, 550], "pressures_Pa": {"precursor": 10, "inhibitor": 100, "co-reactant": 100}}, "surfaces": {"TiN(100)": {"is": "bare TiN(100)", "work_function_eV": {"r²SCAN+rVV10": 2.79}}, "Al₂O₃": {"is": "amorphous Al₂O₃ with 7.2 OH per nm²", "note": "This is one patch of 1.1 nm² of one glass, whose sites differ from each other and from other patches'.", "slab's_band_edges_from_the_vacuum_eV": {"r²SCAN+rVV10": {"highest_filled": -6.72, "lowest_empty": -2.14}, "HSE06-D3(BJ)": {"highest_filled": -7.6, "lowest_empty": -1.92}}}}, "precursor_on_the_clean_surfaces": {"TiN(100)": {"cell": "1.16 nm², 104 atoms before the gas, 3×3 k-points and 540 eV", "doubts": ["Some of these results are doubtful; see the notes after them."], "whole_molecule": {"held_by": "1 bond between its O and the face's Ti, 3 bonds between its Cl and the face's Ti and 1 bond between its Mo and the face's N", "shortest_distances_Å": {"its O to the face's Ti": 1.75, "its Cl to the face's Ti": 2.41, "its Mo to the face's N": 2.2}, "its_most_stretched_bond": "Mo–O, by 22%", "bader_charge_of_the_bound_molecule_e": -1.71, "binding_energy_eV": {"r²SCAN+rVV10": -6.12, "rev-vdW-DF2": -5.04, "optB88-vdW": -5.32, "spread": "1.08 eV (18%)"}, "vibrations": "calculated", "desorption": {"log10_prefactor_per_second_at_400_C": 18.3, "log10_rate_constant_per_second": {"r²SCAN+rVV10": [-39.4, -26.5, -18.4], "rev-vdW-DF2": [-29.1, -18.5, -11.8], "optB88-vdW": [-31.7, -20.5, -13.5], "spread": [10.3, 8.0, 6.6]}}}, "fastest_reaction_by_r²SCAN+rVV10_at_400_C": {"equation": "MoOCl₄ → MoOCl₃* + Cl*", "doubts": ["Some of these results are doubtful; see the notes after them."], "sort": "scission of its Mo–Cl bond", "lengths_at_its_top_Å": {"Mo–Cl, parting": 3.35}, "bader_charge_of_the_gas's_atoms_at_its_end_e": -2.06, "barrier_eV": {"r²SCAN+rVV10": 0.66, "rev-vdW-DF2": 0.57, "optB88-vdW": 0.55, "spread": "0.11 eV (17%)"}, "top_eV": {"r²SCAN+rVV10": -5.46, "rev-vdW-DF2": -4.47, "optB88-vdW": -4.76, "spread": "0.99 eV (18%)"}, "reaction_energy_eV": {"r²SCAN+rVV10": -6.42, "rev-vdW-DF2": -5.38, "optB88-vdW": -5.67, "spread": "1.04 eV (16%)"}, "vibrations": "calculated", "log10_prefactor_per_second_at_400_C": 12.6, "notes_on_the_results": {"doubts": ["By r²SCAN+rVV10 at 400 °C its product mostly falls back, so its rate rests on the assumed further step, and would be higher if that is quicker."]}}, "log10_rate_of_the_fastest_reaction_per_site_per_second": {"r²SCAN+rVV10": [2.8, 2.1, 1.7], "rev-vdW-DF2": [3.1, 2.4, 2.0], "optB88-vdW": [3.2, 2.5, 2.1], "spread": [0.4, 0.4, 0.4]}, "notes_on_the_results": {"doubts": ["The bound molecule has a bond far longer than in the gas (Mo–O, by 22%), so it's only loosely called whole."]}}, "Al₂O₃": {"cell": "1.11 nm², 111 atoms before the gas, 1×1 k-points and 540 eV", "doubts": ["Some of these results are doubtful; see the notes after them."], "whole_molecule": {"held_by": "1 bond between its Mo and the face's O, 2 hydrogen bonds between its Cl and the face's H and 1 hydrogen bond between its O and the face's H", "shortest_distances_Å": {"its Mo to the face's O": 2.04, "its Cl to the face's H": 2.07, "its O to the face's H": 2.22}, "its_most_stretched_bond": "Mo–Cl, by 12%", "bader_charge_of_the_bound_molecule_e": -0.23, "binding_energy_eV": {"r²SCAN+rVV10": -1.62, "rev-vdW-DF2": -1.32, "optB88-vdW": -1.55, "HSE06-D3(BJ)": -1.74, "spread": "0.42 eV (26%)"}, "vibrations": "calculated", "desorption": {"log10_prefactor_per_second_at_400_C": 17.5, "log10_rate_constant_per_second": {"r²SCAN+rVV10": [3.6, 6.7, 8.7], "rev-vdW-DF2": [6.5, 9.0, 10.5], "optB88-vdW": [4.3, 7.2, 9.1], "HSE06-D3(BJ)": [2.4, 5.8, 7.9], "spread": [4.1, 3.2, 2.6]}}}, "fastest_reaction_by_r²SCAN+rVV10_at_400_C": {"equation": "O–H* + MoOCl₄ → O–MoOCl₃* + HCl", "sort": "exchange of its Cl with the face's O–H", "lengths_at_its_top_Å": {"O–H, parting": 1.22, "H–Cl, forming": 1.55, "Mo–O, forming": 1.88}, "barrier_eV": {"r²SCAN+rVV10": 0.35, "rev-vdW-DF2": 0.32, "optB88-vdW": 0.35, "HSE06-D3(BJ)": 0.36, "spread": "0.04 eV (11%)"}, "top_eV": {"r²SCAN+rVV10": -1.27, "rev-vdW-DF2": -0.99, "optB88-vdW": -1.2, "HSE06-D3(BJ)": -1.38, "spread": "0.39 eV (31%)"}, "reaction_energy_with_the_by_product_in_the_gas_eV": {"r²SCAN+rVV10": -1.16, "rev-vdW-DF2": -0.96, "optB88-vdW": -1.11, "HSE06-D3(BJ)": -1.36, "spread": "0.40 eV (34%)"}, "the_same_with_the_product_settled_to_a_lower_form_which_the_rates_do_not_use_eV": {"r²SCAN+rVV10": -1.3, "rev-vdW-DF2": -1.1, "optB88-vdW": -1.3, "HSE06-D3(BJ)": -1.56, "spread": "0.46 eV (35%)"}, "desorption_barrier_of_the_by_product_eV": {"r²SCAN+rVV10": 0.53, "rev-vdW-DF2": 0.45, "optB88-vdW": 0.54, "HSE06-D3(BJ)": 0.54, "spread": "0.09 eV (17%)"}, "vibrations": "calculated", "log10_prefactor_per_second_at_400_C": 13.2}, "log10_rate_of_the_fastest_reaction_per_site_per_second": {"r²SCAN+rVV10": [4.2, 4.1, 4.1], "rev-vdW-DF2": [4.2, 4.1, 4.0], "optB88-vdW": [4.2, 4.1, 4.1], "HSE06-D3(BJ)": [4.2, 4.1, 4.1], "spread": [0.0, 0.0, 0.1]}, "other_reactions": [{"equation": "MoOCl₄ → MoOCl₃* + Cl*", "doubts": ["Some of these results are doubtful; see the notes after them."], "r²SCAN+rVV10": {"top_eV": -0.3, "reaction_energy_eV": -1.38}, "notes_on_the_results": {"doubts": ["At 400 °C its product mostly falls back.", "Its saddle is very loose, or another motion's."]}}], "notes_on_the_results": {"doubts": ["One of the face's protons moved to, or well towards, another atom under the bound molecule. The binding includes that, and no barrier to it was searched for."]}}}, "inhibitor_on_the_clean_surfaces": {"TiN(100)": {"cell": "1.16 nm², 104 atoms before the gas, 3×3 k-points and 510 eV", "whole_molecule": {"held_by": "1 bond between its N and the face's Ti and 1 bond between its C and the face's Ti", "shortest_distances_Å": {"its N to the face's Ti": 2.06, "its C to the face's Ti": 2.26}, "its_most_stretched_bond": "C–C, by 6%", "bader_charge_of_the_bound_molecule_e": -1.06, "binding_energy_eV": {"r²SCAN+rVV10": -1.34, "rev-vdW-DF2": -0.94, "optB88-vdW": -1.07, "spread": "0.40 eV (30%)"}, "vibrations": "calculated", "desorption": {"log10_prefactor_per_second_at_400_C": 17.9, "log10_rate_constant_per_second": {"r²SCAN+rVV10": [5.6, 8.4, 10.1], "rev-vdW-DF2": [9.5, 11.4, 12.5], "optB88-vdW": [8.2, 10.4, 11.7], "spread": [3.9, 3.0, 2.4]}}}, "fastest_reaction_by_r²SCAN+rVV10_at_400_C": {"equation": "pyridine → C₅H₄N* + H*, by C–H scission, on the face's metal atoms", "doubts": ["Some of these results are doubtful; see the notes after them."], "sort": "scission of one of its C–H bonds on the face's metal atoms", "lengths_at_its_top_Å": {"C–H, parting": 1.75}, "bader_charge_of_the_gas's_atoms_at_its_end_e": -1.12, "barrier_eV": {"r²SCAN+rVV10": 1.31, "rev-vdW-DF2": 1.15, "optB88-vdW": 1.15, "spread": "0.16 eV (12%)"}, "top_eV": {"r²SCAN+rVV10": -0.03, "rev-vdW-DF2": 0.21, "optB88-vdW": 0.08, "spread": "0.24 eV"}, "reaction_energy_eV": {"r²SCAN+rVV10": -0.69, "rev-vdW-DF2": -0.35, "optB88-vdW": -0.56, "spread": "0.34 eV (49%)"}, "vibrations": "calculated", "log10_prefactor_per_second_at_400_C": 14.3, "notes_on_the_results": {"doubts": ["By r²SCAN+rVV10 at 400 °C its H could return within a second, so its rate holds only if that H is carried off."]}}, "log10_rate_of_the_fastest_reaction_per_site_per_second": {"r²SCAN+rVV10": [2.1, 2.1, 2.0], "rev-vdW-DF2": [0.0, 0.3, 0.6], "optB88-vdW": [1.3, 1.3, 1.4], "spread": [2.1, 1.8, 1.4]}, "other_reactions": [{"equation": "pyridine → C₅H₄N* + H*, by C–H scission, with the H going to the face's N", "r²SCAN+rVV10": {"top_eV": 0.07, "reaction_energy_eV": -0.17}, "notes_on_the_results": {"doubts": ["At 400 °C its product mostly falls back."]}}]}, "Al₂O₃": {"cell": "1.11 nm², 111 atoms before the gas, 1×1 k-points and 540 eV", "doubts": ["Some of these results are doubtful; see the notes after them."], "whole_molecule": {"held_by": "1 bond between its N and the face's Al", "shortest_distances_Å": {"its N to the face's Al": 2.04}, "bader_charge_of_the_bound_molecule_e": 0.01, "binding_energy_eV": {"r²SCAN+rVV10": -1.47, "rev-vdW-DF2": -1.34, "optB88-vdW": -1.48, "HSE06-D3(BJ)": -1.47, "ωB97M-V": -1.49, "spread": "0.15 eV (10%)"}, "vibrations": "calculated", "desorption": {"log10_prefactor_per_second_at_400_C": 16.8, "log10_rate_constant_per_second": {"r²SCAN+rVV10": [4.3, 7.1, 8.9], "rev-vdW-DF2": [5.6, 8.1, 9.7], "optB88-vdW": [4.2, 7.0, 8.8], "HSE06-D3(BJ)": [4.3, 7.1, 8.9], "ωB97M-V": [4.1, 6.9, 8.7], "spread": [1.5, 1.2, 1.0]}}}, "reactions": "None was found, of the sorts that are searched.", "notes_on_the_results": {"doubts": ["One of the face's protons moved to, or well towards, another atom under the bound molecule. The binding includes that, and no barrier to it was searched for."]}}}, "inhibitor_layers": {"TiN(100)": {"form": "a layer of C₅H₄N from pyridine, held by C–Ti and N–Ti bonds (pyridine → C₅H₄N* + ½ H₂)", "doubts": ["Some of these results are doubtful; see the notes after them."], "molecules_in_the_cell": 8, "molecules_per_nm2": 4.5, "height_Å": 5.4, "bonds_to_the_face": {"C–Ti": {"for_each_molecule": 1.0, "mean_Å": 2.22}, "N–Ti": {"for_each_molecule": 1.0, "mean_Å": 2.19}}, "share_of_the_face_hidden_from_above": 0.89, "widest_opening_from_above_Å": 1.6, "widest_opening_with_one_missing_Å": 2.1, "energy_of_adding_the_first_eV": {"r²SCAN+rVV10": -0.8, "rev-vdW-DF2": -0.61, "optB88-vdW": -0.74, "spread": "0.19 eV (24%)"}, "loss_by_H₂": {"equation": "C₅H₄N* + H₂ → pyridine + H*", "top_eV": {"r²SCAN+rVV10": 0.47, "rev-vdW-DF2": 0.5, "optB88-vdW": 0.54, "spread": "0.07 eV (15%)"}, "reaction_energy_with_the_by_product_in_the_gas_eV": {"r²SCAN+rVV10": 0.79, "rev-vdW-DF2": 0.69, "optB88-vdW": 0.88, "spread": "0.19 eV (24%)"}, "vibrations": "calculated", "log10_rate_per_molecule_per_second": {"r²SCAN+rVV10": [-1.1, 0.0, 0.6], "rev-vdW-DF2": [-1.3, -0.2, 0.4], "optB88-vdW": [-1.7, -0.5, 0.2], "spread": [0.6, 0.5, 0.4]}}, "notes_on_the_results": {"doubts": ["The program warned of the cell with 1 molecule (density in vacuum).", "The program warned of the cell with 2 molecules (density in vacuum).", "The program warned of the cell with 3 molecules (density in vacuum).", "The program warned of the cell with 4 molecules (density in vacuum).", "The program warned of the cell with 5 molecules (density in vacuum).", "The program warned of the cell with 6 molecules (density in vacuum).", "The program warned of the cell with 7 molecules (density in vacuum).", "The program warned of the cell with 8 molecules (density in vacuum).", "The program warned of the cell with 9 molecules (density in vacuum).", "The program warned of the layer with a hole (density in vacuum)."]}}, "Al₂O₃": {"form": "a layer of whole pyridine molecules (pyridine → pyridine*)", "doubts": ["Some of these results are doubtful; see the notes after them."], "molecules_in_the_cell": 1, "molecules_per_nm2": 0.9, "height_Å": 4.3, "bonds_to_the_face": {"N–Al": {"for_each_molecule": 1.0, "mean_Å": 2.04}}, "share_of_the_face_hidden_from_above": 0.2, "widest_opening_from_above_Å": 8.3, "face's_protons_left_in_the_cell": {"O–H": 8}, "energy_of_adding_the_first_eV": {"r²SCAN+rVV10": -1.46, "rev-vdW-DF2": -1.35, "optB88-vdW": -1.49, "HSE06-D3(BJ)": -1.44, "ωB97M-V": -1.48, "spread": "0.14 eV (10%)"}, "notes_on_the_results": {"doubts": ["The layer that we call full hides 20% of the face, not counting the face's own groups, and has an opening 8.3 Å wide. One more molecule can be added, and only our criterion on its energy stops the layer there."]}}}, "precursor_on_a_full_layer": {"TiN(100)": {"cell": "1.78 nm², with 240 atoms in the slab and its layer, 2×2 k-points and a cutoff of 540 eV", "doubts": ["Some of these results are doubtful; see the notes after them."], "not_searched": ["The products of an attack at the N that anchors the inhibitor, with a ligand going to the face's Ti didn't keep their bonds as DFT relaxed them."], "whole_molecule": {"held_by": "the charge that it has traded with the surface, with no bond or hydrogen bond, going by distances", "shortest_distances_Å": {"its Cl to an inhibitor's H": 2.6}, "height_of_its_Mo_above_the_undisturbed_layer's_highest_heavy_atom_Å": 2.1, "bader_charge_of_the_bound_molecule_e": -0.91, "binding_energy_eV": {"r²SCAN+rVV10": -2.77, "rev-vdW-DF2": -2.27, "optB88-vdW": -2.55, "spread": "0.50 eV (18%)"}, "vibrations": "estimated", "desorption": {"log10_prefactor_per_second_at_400_C": 16.6, "log10_rate_constant_per_second": {"r²SCAN+rVV10": [-8.7, -3.1, 0.5], "rev-vdW-DF2": [-3.9, 0.7, 3.6], "optB88-vdW": [-6.6, -1.4, 1.8], "spread": [4.8, 3.8, 3.1]}}}, "fastest_reaction_by_r²SCAN+rVV10_at_400_C": {"equation": "MoOCl₄ → MoOCl₃* + Cl*", "doubts": ["Some of these results are doubtful; see the notes after them."], "sort": "scission of its Mo–Cl bond", "lengths_at_its_top_Å": {"Mo–Cl, parting": 3.11}, "barrier_eV": {"r²SCAN+rVV10": 0.87, "rev-vdW-DF2": 0.97, "optB88-vdW": 0.91, "spread": "0.10 eV (11%)"}, "top_eV": {"r²SCAN+rVV10": -1.9, "rev-vdW-DF2": -1.3, "optB88-vdW": -1.64, "spread": "0.60 eV (32%)"}, "reaction_energy_eV": {"r²SCAN+rVV10": -2.62, "rev-vdW-DF2": -2.0, "optB88-vdW": -2.35, "spread": "0.62 eV (24%)"}, "vibrations": "from the clean face and estimated", "log10_prefactor_per_second_at_400_C": 10.9, "notes_on_the_results": {"doubts": ["By r²SCAN+rVV10 at 400 °C its product mostly falls back, so its rate rests on the assumed further step, and would be higher if that is quicker.", "Its product has a MoOCl₃ with no bond to the face or the layer. Whether that would stay wasn't calculated."]}}, "note_on_the_rates": "They take the molecule to wait as the bound ion, whose coverage isn't known. An empty site's rate, which is an upper limit, has a log10 of 3.9 at 400 °C in r²SCAN+rVV10.", "log10_rate_of_the_fastest_reaction_per_site_per_second": {"r²SCAN+rVV10": [-3.2, -2.9, -2.7], "rev-vdW-DF2": [-4.3, -3.7, -3.5], "optB88-vdW": [-3.7, -3.3, -3.0], "spread": [1.1, 0.8, 0.8]}, "notes_on_the_results": {"doubts": ["The bound precursor is partly or wholly an ion, with no bond to the face or the layer. Such ions repel, so this binding holds only for about one to a cell, and doesn't show that they would fill the sites. No hybrid checked that transfer of charge, which semilocal functionals tend to overstate."]}}, "Al₂O₃": "It wasn't calculated, since this layer isn't shown to stay at any of these temperatures, by any of the methods."}, "precursor_on_a_layer_with_one_molecule_missing": {"TiN(100)": {"cell": "1.78 nm², with 230 atoms in the slab and its layer, 2×2 k-points and a cutoff of 540 eV", "not_searched": ["No further reaction was searched, since in the learned potential the precursor reacts freely with the face itself."], "whole_molecule": {"held_by": "bonding of its Cl to the face's Ti", "shortest_distances_Å": {"its Cl to the face's Ti": 2.53}, "height_of_its_Mo_above_the_undisturbed_layer's_highest_heavy_atom_Å": -0.2, "bader_charge_of_the_bound_molecule_e": -1.15, "binding_energy_eV": {"r²SCAN+rVV10": -3.06, "rev-vdW-DF2": -2.42, "optB88-vdW": -2.81, "spread": "0.64 eV (21%)"}, "vibrations": "estimated", "desorption": {"log10_prefactor_per_second_at_400_C": 18.3, "log10_rate_constant_per_second": {"r²SCAN+rVV10": [-9.9, -3.5, 0.4], "rev-vdW-DF2": [-3.7, 1.2, 4.3], "optB88-vdW": [-7.4, -1.6, 2.0], "spread": [6.2, 4.7, 3.9]}}}, "fastest_reaction_by_r²SCAN+rVV10_at_400_C": {"equation": "MoOCl₄ → MoOCl₃* + Cl*", "doubts": ["Some of these results are doubtful; see the notes after them."], "sort": "scission of its Mo–Cl bond", "reaction_energy_eV": {"r²SCAN+rVV10": -2.74, "rev-vdW-DF2": -2.09, "optB88-vdW": -2.45, "spread": "0.65 eV (24%)"}, "vibrations": "from the clean face and estimated", "notes_on_the_results": {"doubts": ["Its energy rises all the way to its products, with no transition state. By r²SCAN+rVV10 at 400 °C its product mostly falls back, so its rate rests on the assumed further step, and would be higher if that is quicker."]}}, "log10_rate_of_the_fastest_reaction_per_site_per_second": {"r²SCAN+rVV10": [-3.1, -2.4, -2.0], "rev-vdW-DF2": [-3.2, -2.5, -2.5], "optB88-vdW": [-3.5, -2.7, -2.2], "spread": [0.4, 0.3, 0.5]}}, "Al₂O₃": "It wasn't calculated, since this layer isn't shown to stay at any of these temperatures, by any of the methods."}, "comparison": {"about": "These are calculated steps on ideal slabs, and no forecast of whether or where a film grows, even where the methods agree. A rule that we built on such steps called 22 of 50 published cases of selective deposition rightly (44%), where always saying “no selectivity” gets 25. What follows comes from the same states as the rates above. The precursor's uptake is how often an empty site gains it for at least a second. Where the bound molecule stays that long, every collision is assumed to count, less any that a calculated saddle before that state turns back. Otherwise it's the collisions times the chance of its likeliest reaction that leaves its central atom there. It has a range where a product can fall back or carry that atom off, or where the whole molecule, if it ignored its neighbours, would fill most sites but leaves within a second, as the further step that uses that state up takes a second or no time. Where r²SCAN+rVV10 has a by-product leave within that second, its calculated exit is the further step, and gives no range. By our own criterion the inhibitor stays where a lone molecule takes the layer's form within 100 s at 100 Pa, and then can't return to the gas within a second. A form that loses an H to a metal, or an acidic one to a bare metallic nitride's N or a metal's adsorbed O (whose hop to the metal is assumed), stays instead unless it's over 0.2 eV uphill in free energy, with that H adsorbed or gone as H₂ at 0.1 Pa, and always where we lack the H's energy. The layer is then taken to be complete, unless heat removes one of its molecules, or takes one over the top of a scission on a metal (other than a β hydrogen's), within a second, which may only thin it, and the precursor then has no rate. Nor has it where a form that wouldn't last crosses such a top, or loses one of two fragments other than H, sooner than it returns to the gas. Otherwise, where no form stays the surface is taken to be clean, though a few molecules may still break there, and where only another form does, whose layer wasn't calculated, the precursor has no rate. A layer is full by our own cut-off on what a further molecule gains, and a missing molecule's site is as it was before the inhibitor came. Further bonds, cross-links and reactions of a molecule's leftover ligands are left out, and only a few sorts of loss were searched. A form that has given off a by-product is assumed not to return, though on a hydroxylated oxide it might, by taking a neighbouring OH's proton.", "the_inhibitor's_fate": {"TiN(100)": {"note": "These leave out its decomposition, which has no calculated rate.", "r²SCAN+rVV10": ["stays unless it decomposes", "stays unless it decomposes", "stays but may not fill its layer"], "rev-vdW-DF2": ["stays unless it decomposes", "stays but may not fill its layer", "stays only if its by-product can't return"], "optB88-vdW": ["stays unless it decomposes", "stays unless it decomposes", "stays but may not fill its layer"]}, "Al₂O₃": {"r²SCAN+rVV10": ["doesn't stay", "doesn't stay", "doesn't stay"], "rev-vdW-DF2": ["doesn't stay", "doesn't stay", "doesn't stay"], "optB88-vdW": ["doesn't stay", "doesn't stay", "doesn't stay"], "HSE06-D3(BJ)": ["doesn't stay", "doesn't stay", "doesn't stay"], "ωB97M-V": ["doesn't stay", "doesn't stay", "doesn't stay"]}}, "log10_of_the_precursor's_uptake_on_TiN(100)_over_that_on_Al₂O₃": {"without the inhibitor": {"r²SCAN+rVV10": [0.0, 0.0, 0.0], "rev-vdW-DF2": [0.0, 0.0, 0.0], "optB88-vdW": [0.0, 0.0, 0.0], "spread": [0.0, 0.0, 0.0]}}, "at_400_C": {"the inhibitor": "By r²SCAN+rVV10, on TiN(100) the inhibitor stays unless it decomposes, and on Al₂O₃ it doesn't stay. On TiN(100) the layer's form lasts only if the H that it loses is carried off. On TiN(100) H₂ removes a better-held molecule of the layer in about 10^0 s (C₅H₄N* + H₂ → pyridine + H*, +0.8 eV). What that leaves can differ from the calculated gap. On TiN(100) no rate is given for the layer's loss by heat.", "without the inhibitor": "By r²SCAN+rVV10, on TiN(100) the precursor binds by 6.1 eV and stays, and is assumed to be taken up at every collision, which is an upper limit, as any barrier on its way in is left out. On TiN(100) its bound state already has a bond far longer than in the gas, and so is partly reacted. On Al₂O₃ the precursor is taken up by reacting (O–H* + MoOCl₄ → O–MoOCl₃* + HCl), at about 10^4 s⁻¹. Its calculated uptake is within tenfold on the two by all 3 methods. It's over 1 s⁻¹ on both by all 3 methods."}}, "run_times": {"about": "Measured hours of all the calculations that this pair draws on, most of which other records share. A card is a GPU.", "programs": ["dft", "dft", "PET-MAD-S 1.6.0", "simple-dftd3 1.7"], "r²SCAN+rVV10": {"core_hours": 1002.65}, "rev-vdW-DF2": {"core_hours": 93.83}, "optB88-vdW": {"core_hours": 119.98}, "HSE06-D3(BJ)": {"core_hours": 0.2, "card_hours": 0.05}, "ωB97M-V": {"core_hours": 0.21, "card_hours": 0.05}, "searches, and other runs": {"core_hours": 429.32, "card_hours": 0.22}}}